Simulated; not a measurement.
{"formula": "CuMgP2O7", "space_group": "P-1", "property": "magnetic ordering temperature, exchange couplings and magnons", "method": {"name": "r²SCAN+U (U = 3 eV on Cu) fit to collinear orders' energies, with a classical Monte Carlo", "program": "The DFT code and UppASD 6.0.2", "known_error": "Our tests had too few crystals with such spins to give its error."}, "notes": ["These values belong to the calculated collinear order, which may well not be the real one, and another order would have others.", "The couplings are from the energies of collinear orders, with the relaxed crystal held. 23 runs were made, in cells of up to 44 atoms. The k-meshes have 24 to 48 points.", "Without a U, this fit gave KCuF₃ five times its measured temperature, so with spins on Cu its temperatures may be far too high.", "The model leaves out anisotropy, which can hold a collinear order against a small gain.", "The Curie–Weiss temperature is much rougher than an ordering temperature, and can have the wrong sign where couplings compete.", "A coupling's neighbours are the number of such pairs that an atom of its first site has, on average.", "With the same couplings, quantum spins S would have mean-field and Curie–Weiss temperatures (S + 1)/S times as large as these classical ones.", "With a U the couplings and magnons may still be too strong. Classical spins order too low, which can hide that in the temperature.", "The remaining notes are on the crystal's structure and ground state.", "In our tests on ten oxides and oxychlorides of divalent Cu, the gap in r²SCAN with a U missed measured ones by 0.4 eV on average, and was from 1.0 too narrow to 0.4 too wide.", "r²SCAN+U can choose the wrong magnetic order, or give one to a crystal that really has none."], "caution": "The crystal's structure or ground state is in some doubt; see the notes after the results.", "structure": {"cell": {"a": 5.339, "b": 6.343, "c": 7.41, "alpha": 81.46, "beta": 88.09, "gamma": 71.79}, "sites": [["Cu", "2i", 0.2275, 0.3399, 0.3178], ["Mg", "2i", 0.169, 0.8424, 0.8538], ["P", "2i", 0.2699, 0.3029, 0.8788], ["P", "2i", 0.3213, 0.8099, 0.411], ["O", "2i", 0.1008, 0.1513, 0.9283], ["O", "2i", 0.1024, 0.5484, 0.8224], ["O", "2i", 0.1478, 0.0453, 0.331], ["O", "2i", 0.2011, 0.6297, 0.3912], ["O", "2i", 0.4062, 0.2288, 0.6935], ["O", "2i", 0.4063, 0.805, 0.6082], ["O", "2i", 0.4726, 0.2809, 0.0221]], "relaxed_in": "r²SCAN+U (U = 3 eV on Cu)", "starting_structure": "a calculated one from the Materials Project"}, "values": {"neel_temperature_K": null, "mean_field_temperature_K": 21, "curie_weiss_temperature_K": -22, "model_keeps_the_order": false, "magnon_bandwidth_meV": null, "mean_spins_with_what_they_induce_μB": {"Cu": 1.0}, "chief_couplings": [{"pair": "Cu–Cu", "distance_Å": 3.93, "neighbours": 1, "spins": "parallel", "J_meV": -0.01}, {"pair": "Cu–Cu", "distance_Å": 4.86, "neighbours": 1, "spins": "parallel", "J_meV": -0.11}, {"pair": "Cu–Cu", "distance_Å": 5.07, "neighbours": 1, "spins": "opposed", "J_meV": -2.43}, {"pair": "Cu–Cu", "distance_Å": 5.2, "neighbours": 1, "spins": "parallel", "J_meV": 0.02}, {"pair": "Cu–Cu", "distance_Å": 5.34, "neighbours": 2, "spins": "opposed", "J_meV": -0.01}, {"pair": "Cu–Cu", "distance_Å": 5.87, "neighbours": 1, "spins": "opposed", "J_meV": 0.0}, {"pair": "Cu–Cu", "distance_Å": 6.34, "neighbours": 2, "spins": "opposed", "J_meV": -1.57}, {"pair": "Cu–Cu", "distance_Å": 6.9, "neighbours": 2, "spins": "parallel", "J_meV": -0.01}, {"pair": "Cu–Cu", "distance_Å": 7.75, "neighbours": 1, "spins": "opposed", "J_meV": 0.0}]}, "ground_state": {"method": "r²SCAN+U", "program": "dft", "energy_above_hull_meV_per_atom": 0, "magnetic_order": "antiferromagnetic"}, "notes_on_the_results": {"notes": ["They are fitted to E = −Σ J e·e over pairs of unit vectors, so a positive J favours parallel spins. There are 12 couplings, out to 7.7 Å, which take in those of longer bonds. Of the couplings, 3 are too small to tell from none, and taken as none. The fit misses the energies by 0.00 meV per spin, where those energies span 5.6 meV per spin.", "All of one atom's couplings add up to: Cu +5.46 meV. In such a sum each counts as positive where it favours this order. In the model, parallel spins lie 5.6 meV per spin above this order, with the structure held.", "Cooling periodic samples in UppASD finds nothing that counts as another order, but minimising the model's energy in our own scripts finds a coplanar state, such as a spiral, under 0.01 meV per spin below this order. That gain is 0.1% of that state's energy. In that state the Cu–Cu pairs at 5.34 Å that are opposed in this order have a mean cosine of +1.00, and the Cu–Cu pairs at 6.90 Å that are parallel in this order have a mean cosine of −1.00.", "In a classical Monte Carlo (UppASD) a sample that wasn't shaped for the lower state orders at 2.2 K, against 21 K in mean field. Since that state isn't the collinear order that was calculated, only the mean-field figure, which is nearly the same for both, is given as a value. Its couplings of over a twentieth of the strongest join the spins only into chains. The Monte Carlo's figure then rests on what little holds the order together, and on the shape of the sample that was simulated, so it isn't given as a value. Whether and where the real crystal orders would also depend on quantum fluctuations and on the anisotropy, which is left out.", "The remaining notes are on the crystal's structure and ground state.", "Learned potentials relaxed some other structures of this formula and put them higher, and DFT didn't calculate them, so one may still be lower."]}, "run_times": {"this_property": ["r²SCAN+U single point, 23 runs (spin-polarised): from 10 s to 47 s (both of those: 22 atoms, 48 k-points) on 16 vCPUs, summing to 7.9 min.", "UppASD, classical Heisenberg Monte Carlo temperature scan with the model's ground state and spin waves (4 spins and 24 couplings per cell, supercells of some thousands of spins): 72 s on 16 vCPUs (AMD EPYC).", "Together these used 2.4 vCPU-hours."]}}